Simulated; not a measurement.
{"material": "AlN with Zn on 4.17% of the cation sites and Zr on 4.17% of the cation sites, stress-free", "series": ["AlN with 2 X on cation sites and 2 Zr on cation sites, in a cell of 48 formula units, stress-free: the element X changes", "AlN with 2 Zn on cation sites and 2 X on cation sites, in a cell of 48 formula units, stress-free: the element X changes", "Wurtzites with 2 Zn on cation sites and 2 Zr on cation sites, in a cell of 48 formula units, stress-free: the host changes", "AlN with n Zn on cation sites and n Zr on cation sites, in a cell of 48 formula units, stress-free: the number n changes"], "method": "Plane-wave PAW DFT in our DFT code, with static nuclei, in a neutral periodic cell of 48 formula units, Al44Zn2Zr2N48. Structures were searched with the learned potential PET-MAD, which also proposed the steps, and relaxed on r²SCAN+rVV10's forces at the k-point (¼, ¼, ¼). Values in r²SCAN, PBEsol and LDA are each relaxed again in that functional, on its own lattice, and HSE06's are single points on the r²SCAN+rVV10 structures. Energies, gaps and charges are taken on four k-points that include Γ, after a search for lower electronic states, which also tries spin in the main method, and in the others if the gap is narrow. A gap is between the last filled and the first empty level there, a defect's included. The smooth cutoff is centred at 570 eV, or 510 eV in HSE06. The cell's size and c/a are free, and it keeps its hexagonal or cubic shape. The cations are in one fixed quasi-random arrangement. Coordinations are Hoppe's effective ones, with their weighted bond lengths. The layered structure is the wurtzite's own cell, relaxed with each column's mean buckling held at zero, so it needn't be a minimum. Rock salt and zinc blende have a quasi-random arrangement of their own. Two cells' levels are lined up by the mean electrostatic potential at their N atoms. There is no vibrational, surface or interface energy.", "known_errors": ["The checks against measurements give mean differences, for r²SCAN+rVV10 unless another method is named. Our marks were set beforehand. A value's is in brackets, and changes between compositions or stresses have to be within 50% of their size, with 80% going the right way.", "The lattice constant a, against AlScN and GaScN films: 0.8% off on 13 values (mark 1%); the changes are 31% off; 9 of 9 go the right way. This met our marks.", "The ratio c/a, against AlScN, AlBN, GaScN and ZnMgO films: 0.9% off on 20 values (mark 1.5%); the changes are 33% off; 12 of 12 go the right way. This met our marks.", "The HSE06 gap, against AlScN, AlBN, AlYN and ZnMgO films: 12% off on 13 values (mark 10%); the changes are 39% off; 7 of 8 go the right way. This missed our marks.", "The dopant's share past which rock salt is lower than wurtzite, against where it first appears in films: 33% off on 4 values (mark 25%). This missed our marks. It's 49% against 35 to 40% in AlScN, 37% against 58% in ZnMgO, and 19% against 30% in AlCrN.", "Other dopants weren't checked, nor the effects of vacancies or strain.", "VASP's r²SCAN+rVV10 differs by 1% on 7 energies (of 339 meV per formula unit on average).", "In undoped crystals, on 33 energies (of 350 meV per formula unit on average), the differences from the RPA are 3% for r²SCAN+rVV10, 5% for r²SCAN, 9% for PBEsol, 6% for LDA and 4% for HSE06.", "A doped cell's stress-free phases are searched twice, the second time harder. So a lower form may remain.", "Another quasi-random arrangement of the dopants changed 36 energies between phases by 5% on average, and 27 meV per formula unit at most."], "energy_over_the_wurtzite_phase_meV_per_formula_unit": {"layered hexagonal (held flat)": {"r²SCAN+rVV10": 205.0, "r²SCAN": 214.9, "PBEsol": 170.5, "LDA": 168.0, "HSE06": 201.5, "methods_agree_on_the_sign": "yes"}, "rock salt": {"r²SCAN+rVV10": 314.3, "r²SCAN": 356.6, "PBEsol": 222.9, "LDA": 211.1, "HSE06": 305.3, "methods_agree_on_the_sign": "yes"}, "zinc blende": {"r²SCAN+rVV10": 60.4, "r²SCAN": 60.6, "PBEsol": 55.8, "LDA": 56.6, "HSE06": 65.6, "methods_agree_on_the_sign": "yes"}}, "lowest_of_these": {"r²SCAN+rVV10": "wurtzite", "r²SCAN": "wurtzite", "PBEsol": "wurtzite", "LDA": "wurtzite", "HSE06": "wurtzite"}, "changes": {"from": "AlN, stress-free", "the layered hexagonal (held flat) phase's energy over the wurtzite phase's, in meV per formula unit": {"r²SCAN+rVV10": -12.4, "r²SCAN": -12.5, "PBEsol": -14.2, "LDA": -13.2, "HSE06": -14.4, "methods_agree_on_the_sign": "yes"}, "the rock salt phase's energy over the wurtzite phase's, in meV per formula unit": {"r²SCAN+rVV10": 13.4, "r²SCAN": 14.4, "PBEsol": 14.2, "LDA": 17.1, "HSE06": 14.9, "methods_agree_on_the_sign": "yes"}, "the zinc blende phase's energy over the wurtzite phase's, in meV per formula unit": {"r²SCAN+rVV10": 12.5, "r²SCAN": 12.3, "PBEsol": 11.3, "LDA": 11.5, "HSE06": 13.3, "methods_agree_on_the_sign": "yes"}, "the wurtzite phase's gap, in eV": {"r²SCAN+rVV10": -0.94, "r²SCAN": -0.93, "PBEsol": -0.64, "LDA": -0.95, "HSE06": -0.79, "methods_agree_on_the_sign": "yes"}, "the wurtzite phase's last filled and first empty levels, in eV": {"HSE06": [0.4, -0.38]}}, "phases": {"wurtzite": {"search": "PET-MAD relaxed 51 starts, of which 51 kept this phase, and r²SCAN+rVV10 refined 2.", "r²SCAN+rVV10": {"a_A": 3.133, "c_A": 4.997, "c_over_a": 1.595, "mean_u": 0.3827, "least_and_most_buckling_of_a_column_A": [0.48, 0.62], "volume_per_cation_site_A3": 21.23, "by_element": {"Al": {"coordination": 4.0, "bond_A": 1.892, "bader_charge_e": 2.5}, "Zn": {"coordination": 4.0, "bond_A": 2.029, "bader_charge_e": 1.09}, "Zr": {"coordination": 4.0, "bond_A": 2.049, "bader_charge_e": 2.31}, "N": {"coordination": 3.9, "bond_A": 1.9, "bader_charge_e": -2.43}}}, "r²SCAN": {"a_A": 3.136, "c_A": 5.004}, "PBEsol": {"a_A": 3.141, "c_A": 5.004}, "LDA": {"a_A": 3.116, "c_A": 4.964}, "gap_eV": {"r²SCAN+rVV10": 3.95, "r²SCAN": 3.97, "PBEsol": 3.47, "LDA": 3.47, "HSE06": 4.84}}, "layered hexagonal (held flat)": {"r²SCAN+rVV10": {"a_A": 3.315, "c_A": 4.194, "c_over_a": 1.265, "mean_u": 0.5, "least_and_most_buckling_of_a_column_A": [0.0, 0.0], "volume_per_cation_site_A3": 19.96, "by_element": {"Al": {"coordination": 4.6, "bond_A": 1.948, "bader_charge_e": 2.52}, "Zn": {"coordination": 4.7, "bond_A": 2.073, "bader_charge_e": 1.15}, "Zr": {"coordination": 4.9, "bond_A": 2.087, "bader_charge_e": 2.33}, "N": {"coordination": 4.6, "bond_A": 1.956, "bader_charge_e": -2.46}}}, "r²SCAN": {"a_A": 3.318, "c_A": 4.201}, "PBEsol": {"a_A": 3.326, "c_A": 4.197}, "LDA": {"a_A": 3.3, "c_A": 4.158}, "gap_eV": {"r²SCAN+rVV10": 3.14, "r²SCAN": 3.15, "PBEsol": 2.71, "LDA": 2.7, "HSE06": 3.95}, "last_filled_and_first_empty_levels'_shifts_from_the_wurtzite_phase_eV": {"HSE06": [0.88, -0.01]}}, "rock salt": {"search": "PET-MAD relaxed 51 starts, of which 51 kept this phase, and r²SCAN+rVV10 refined 2.", "r²SCAN+rVV10": {"a_A": 4.082, "volume_per_cation_site_A3": 17.01, "by_element": {"Al": {"coordination": 5.9, "bond_A": 2.028, "bader_charge_e": 2.54}, "Zr": {"coordination": 6.0, "bond_A": 2.136, "bader_charge_e": 2.38}, "Zn": {"coordination": 5.9, "bond_A": 2.137, "bader_charge_e": 1.21}, "N": {"coordination": 5.9, "bond_A": 2.036, "bader_charge_e": -2.48}}}, "r²SCAN": {"a_A": 4.087}, "PBEsol": {"a_A": 4.091}, "LDA": {"a_A": 4.057}, "gap_eV": {"r²SCAN+rVV10": 3.05, "r²SCAN": 3.07, "PBEsol": 2.52, "LDA": 2.51, "HSE06": 3.86}, "last_filled_and_first_empty_levels'_shifts_from_the_wurtzite_phase_eV": {"HSE06": [0.62, -0.36]}}, "zinc blende": {"search": "PET-MAD relaxed 51 starts, of which 51 kept this phase, and r²SCAN+rVV10 refined 2.", "r²SCAN+rVV10": {"a_A": 4.401, "volume_per_cation_site_A3": 21.3, "by_element": {"Al": {"coordination": 4.0, "bond_A": 1.893, "bader_charge_e": 2.49}, "Zr": {"coordination": 4.0, "bond_A": 2.046, "bader_charge_e": 2.27}, "Zn": {"coordination": 3.9, "bond_A": 2.021, "bader_charge_e": 1.07}, "N": {"coordination": 3.9, "bond_A": 1.901, "bader_charge_e": -2.42}}}, "r²SCAN": {"a_A": 4.406}, "PBEsol": {"a_A": 4.41}, "LDA": {"a_A": 4.375}, "gap_eV": {"r²SCAN+rVV10": 2.48, "r²SCAN": 2.52, "PBEsol": 1.97, "LDA": 1.98, "HSE06": 3.18}, "last_filled_and_first_empty_levels'_shifts_from_the_wurtzite_phase_eV": {"HSE06": [0.63, -1.03]}}}, "r²SCAN+rVV10_structure_of_the_wurtzite_phase": {"cell_A": [[9.398, 0.0, 0.0], [0.0, 10.852, 0.0], [0.0, 0.0, 9.994]], "fractional_positions": {"Al": "0.0002 0.0014 0.9995; 0.1666 0.2493 0.9991; 0.0013 0.1663 0.2500; 0.1617 0.4141 0.2458; 0.0000 0.9995 0.5003; 0.1641 0.2452 0.5006; 0.0000 0.1667 0.7494; 0.1635 0.4156 0.7546; 0.9985 0.5003 0.9996; 0.1648 0.7512 0.9998; 0.0050 0.6669 0.2517; 0.1656 0.9186 0.2502; 0.9948 0.4991 0.5026; 0.1631 0.7564 0.5016; 0.0007 0.6661 0.7499; 0.1661 0.9184 0.7515; 0.3322 0.0013 0.9976; 0.4995 0.2481 0.9996; 0.3316 0.1670 0.2502; 0.5027 0.4076 0.2433; 0.5036 0.2427 0.4999; 0.3340 0.1656 0.7497; 0.3330 0.4999 0.0028; 0.4961 0.7534 0.9941; 0.3276 0.6719 0.2471; 0.4969 0.9234 0.2509; 0.5006 0.7578 0.5061; 0.3304 0.6700 0.7537; 0.4992 0.9199 0.7510; 0.6672 0.0006 0.9992; 0.8336 0.2486 0.9990; 0.6680 0.1643 0.2494; 0.8372 0.4107 0.2507; 0.6684 0.9989 0.5003; 0.8336 0.2477 0.5002; 0.6660 0.1657 0.7491; 0.8337 0.4154 0.7505; 0.6669 0.4953 0.9947; 0.8379 0.7532 0.9944; 0.8373 0.9224 0.2511; 0.6738 0.4961 0.5066; 0.8363 0.7520 0.5055; 0.6675 0.6667 0.7520; 0.8341 0.9187 0.7500", "Zn": "0.3323 0.0017 0.5021; 0.5012 0.4129 0.7546", "Zr": "0.3351 0.4974 0.4943; 0.6664 0.6680 0.2440", "N": "0.0008 0.0027 0.1891; 0.1653 0.2501 0.1886; 0.9986 0.1648 0.4405; 0.1513 0.4107 0.4358; 0.9998 0.0009 0.6911; 0.1661 0.2509 0.6915; 0.0001 0.1670 0.9398; 0.1657 0.4173 0.9451; 0.9979 0.5014 0.1903; 0.1646 0.7511 0.1894; 0.9993 0.6650 0.4427; 0.1554 0.9141 0.4362; 0.9997 0.4994 0.6923; 0.1650 0.7518 0.6917; 0.0005 0.6659 0.9399; 0.1647 0.9163 0.9427; 0.3309 0.0019 0.1894; 0.5007 0.2437 0.1897; 0.3324 0.1796 0.4362; 0.5185 0.4091 0.4343; 0.3317 0.9991 0.7045; 0.5003 0.2393 0.6867; 0.3324 0.1680 0.9414; 0.4977 0.4160 0.9571; 0.3334 0.5008 0.2011; 0.4867 0.7580 0.1841; 0.3338 0.6805 0.4375; 0.5115 0.9139 0.4366; 0.3215 0.5061 0.6962; 0.4994 0.7505 0.6958; 0.3312 0.6668 0.9435; 0.5009 0.9184 0.9415; 0.6682 0.9985 0.1894; 0.8349 0.2474 0.1901; 0.6705 0.1634 0.4390; 0.8346 0.4144 0.4404; 0.6680 0.9986 0.6911; 0.8334 0.2495 0.6906; 0.6671 0.1665 0.9404; 0.8346 0.4151 0.9406; 0.6704 0.4877 0.1865; 0.8474 0.7575 0.1863; 0.6669 0.6656 0.4511; 0.8342 0.9153 0.4412; 0.6766 0.5047 0.6922; 0.8344 0.7515 0.6949; 0.6670 0.6671 0.9487; 0.8340 0.9184 0.9400"}}, "run_times": ["one phase's search with PET-MAD, and its r²SCAN+rVV10 relaxations in our DFT code, 6 runs (96 atoms): 98 to 273 s each on 8 vCPUs (AMD EPYC, Intel Xeon).", "one route's r²SCAN+rVV10 relaxations and elastic bands in our DFT code, with starts and steps from PET-MAD (96 atoms): 601 s on 8 vCPUs (AMD EPYC).", "r²SCAN+rVV10 single points in our DFT code, with a search for lower electronic states and Bader charges (96 atoms): 456 s on 8 vCPUs (Intel Xeon).", "the phases, bands and saddle relaxed again in r²SCAN, in our DFT code, with steps from PET-MAD (96 atoms): 301 s on 8 vCPUs (Intel Xeon).", "r²SCAN single points in our DFT code, with a search for lower electronic states (96 atoms): 587 s on 8 vCPUs (Intel Xeon).", "the phases, bands and saddle relaxed again in PBEsol, in our DFT code, with steps from PET-MAD (96 atoms): 278 s on 8 vCPUs (Intel Xeon).", "PBEsol single points in our DFT code, with a search for lower electronic states (96 atoms): 64 s on 8 vCPUs (Intel Xeon).", "the phases, bands and saddle relaxed again in LDA, in our DFT code, with steps from PET-MAD (96 atoms): 246 s on 8 vCPUs (Intel Xeon).", "LDA single points in our DFT code, with a search for lower electronic states (96 atoms): 64 s on 8 vCPUs (AMD EPYC).", "HSE06 single points in our DFT code, with a search for lower electronic states (96 atoms): 495 s on 16 vCPUs (AMD EPYC)."]}